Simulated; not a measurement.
{"formula": "La3S4", "space_group": "I-43d", "property": "formation and cohesive energy", "units": {"formation energy": "eV per atom", "cohesive energy": "eV per atom"}, "notes": ["The measured volume is a single paper's, mostly at room temperature, and other papers' can differ from it by 1 or 2%.", "These energies are for 0 K, without zero-point motion, and without spin–orbit coupling unless their method names it.", "The starting structure is a measured one from the Crystallography Open Database, with 14 atoms in the primitive cell.", "Each ground state has the lowest of a few collinear magnetic orders, which needn't be the real crystal's.", "A method without structure_from relaxed the crystal itself. Its time sums all of its runs on this crystal, with any search of magnetic orders. A method with structure_from starts from that ground state, whose runs its time leaves out, and so does one with relaxed_again_from, which then relaxes the crystal by its own method. Runs on elements and free atoms, which many crystals share, are mostly left out too. Machines differ, so like runs' times can differ severalfold. K-points are counted before symmetry."], "calculated": {"the local density approximation": [{"method": "LDA", "program": "our DFT code", "notes": ["Its PAW files were made for PBE, and in tests two programs' LDA formation energies typically differed by 0.01 eV per atom, and by 0.02 in oxides."], "values": {"formation energy": -2.292}, "volume_above_measured_percent": -6.1, "magnetic_order": "none", "vCPU_hours": 0.38, "longest_run": "Our DFT code, LDA single point (14 atoms, 5×5×5 k-mesh, spin-polarised, light settings): 28 s on 4 vCPUs (Intel Xeon)"}], "GGAs": [{"method": "BLYP", "program": "our DFT code", "values": {"formation energy": -2.201}, "volume_above_measured_percent": 7.3, "magnetic_order": "none", "vCPU_hours": 0.47, "longest_run": "Our DFT code, BLYP single point (14 atoms, 5×5×5 k-mesh, spin-polarised, light settings): 39 s on 4 vCPUs (Intel Xeon)"}, {"method": "PBE", "program": "our DFT code", "values": {"formation energy": -2.175}, "volume_above_measured_percent": 0.5, "magnetic_order": "none", "vCPU_hours": 0.49, "longest_run": "Our DFT code, PBE single point with band energies (14 atoms, 6×6×6 k-mesh, bands at 47 k-points): 70 s on 4 vCPUs (Intel Xeon)"}, {"method": "PBEsol", "program": "our DFT code", "values": {"formation energy": -2.241}, "volume_above_measured_percent": -4.1, "magnetic_order": "none", "vCPU_hours": 0.59, "longest_run": "Our DFT code, PBEsol single point (28 atoms, 64 k-points, spin-polarised, light settings): 62 s on 16 vCPUs (Intel Xeon)"}, {"method": "revPBE", "program": "our DFT code", "values": {"formation energy": -2.091}, "volume_above_measured_percent": 2.7, "magnetic_order": "none", "vCPU_hours": 0.59, "longest_run": "Our DFT code, revPBE single point (28 atoms, 54 k-points, spin-polarised, light settings): 46 s on 16 vCPUs (Intel Xeon)"}, {"method": "RPBE", "program": "our DFT code", "values": {"formation energy": -2.075}, "volume_above_measured_percent": 3.5, "magnetic_order": "none", "vCPU_hours": 0.51, "longest_run": "Our DFT code, RPBE single point (14 atoms, 5×5×5 k-mesh, spin-polarised, light settings): 46 s on 4 vCPUs (Intel Xeon)"}], "GGAs with dispersion forces": [{"method": "BEEF-vdW", "program": "VASP 6.6.1", "notes": ["The ground state's runs didn't search the filling of the open d or f shell, so a state of lower energy, perhaps with a gap, may have been missed."], "values": {"formation energy": -2.219}, "volume_above_measured_percent": 2.4, "magnetic_order": "ferromagnetic, undecided"}, {"method": "optB86b-vdW", "program": "VASP 6.6.1", "values": {"formation energy": -2.313}, "volume_above_measured_percent": -1.6, "magnetic_order": "none"}, {"method": "optB88-vdW", "program": "VASP 6.6.1", "values": {"formation energy": -2.349}, "volume_above_measured_percent": 0.4, "magnetic_order": "none"}, {"method": "PBE+D3", "program": "our DFT code", "values": {"formation energy": -2.29}, "volume_above_measured_percent": -3.1, "magnetic_order": "none", "vCPU_hours": 0.51, "longest_run": "Our DFT code, PBE+D3 single point (28 atoms, 54 k-points, spin-polarised, light settings): 44 s on 16 vCPUs (Intel Xeon)"}, {"method": "rev-vdW-DF2", "program": "VASP 6.6.1", "values": {"formation energy": -2.308}, "volume_above_measured_percent": -1.4, "magnetic_order": "none"}, {"method": "revPBE+D3", "program": "our DFT code", "values": {"formation energy": -2.332}, "volume_above_measured_percent": -4.3, "magnetic_order": "none", "vCPU_hours": 0.43, "longest_run": "Our DFT code, revPBE+D3 single point (14 atoms, 5×5×5 k-mesh, spin-polarised, light settings): 31 s on 4 vCPUs (Intel Xeon)"}, {"method": "rVV10", "program": "VASP 6.6.1", "values": {"formation energy": -2.267}, "volume_above_measured_percent": 2.9, "magnetic_order": "none"}, {"method": "vdW-DF-cx", "program": "VASP 6.6.1", "values": {"formation energy": -2.309}, "volume_above_measured_percent": -3.1, "magnetic_order": "none"}, {"method": "vdW-DF2", "program": "VASP 6.6.1", "values": {"formation energy": -2.335}, "volume_above_measured_percent": 9.7, "magnetic_order": "none"}, {"method": "vdW-DF3-opt2", "program": "VASP 6.6.1", "values": {"formation energy": -2.317}, "volume_above_measured_percent": -1.9, "magnetic_order": "none"}], "meta-GGAs": [{"method": "LAK", "program": "VASP 6.6.1", "notes": ["The ground state's runs didn't search the filling of the open d or f shell, so a state of lower energy, perhaps with a gap, may have been missed."], "values": {"formation energy": -2.405}, "volume_above_measured_percent": 5.5, "magnetic_order": "ferromagnetic, undecided", "notes_on_the_results": {"notes": ["Its formation energy is from double hcp La (space group P6_3/mmc, antiferromagnetic in LAK, unlike the real metal) and orthorhombic S₈ (space group Fddd)."]}}, {"method": "MS2", "program": "VASP 6.6.1", "values": {"formation energy": -2.327}, "volume_above_measured_percent": -1.1, "magnetic_order": "none"}, {"method": "revTPSS", "program": "VASP 6.6.1", "notes": ["In our tests this functional took one or more elements, which it isn't run on, to energies that seem too low by over 0.1 eV per atom. A compound could do the same."], "values": {"formation energy": -2.289}, "volume_above_measured_percent": -0.8, "magnetic_order": "none"}, {"method": "r²SCAN", "program": "our DFT code", "values": {"formation energy": -2.469, "cohesive energy": 5.84}, "volume_above_measured_percent": 0.9, "magnetic_order": "none", "vCPU_hours": 0.47, "longest_run": "Our DFT code, r²SCAN single point (28 atoms, 64 k-points, spin-polarised, light settings): 26 s on 16 vCPUs (AMD EPYC)"}, {"method": "r²SCAN", "program": "VASP 6.6.1", "values": {"formation energy": -2.474, "cohesive energy": 5.83}, "volume_above_measured_percent": 0.9, "magnetic_order": "none"}, {"method": "r²SCAN+D3", "program": "our DFT code", "values": {"formation energy": -2.515}, "volume_above_measured_percent": -0.8, "magnetic_order": "none", "vCPU_hours": 0.58, "longest_run": "Our DFT code, r²SCAN+D3 single point (28 atoms, 64 k-points, spin-polarised, light settings): 47 s on 16 vCPUs (Intel Xeon)"}, {"method": "r²SCAN+D4", "program": "our DFT code", "values": {"formation energy": -2.506}, "volume_above_measured_percent": -0.1, "magnetic_order": "none", "vCPU_hours": 0.51, "longest_run": "Our DFT code, r²SCAN+D4 single point (14 atoms, 7×7×7 k-mesh): 31 s on 4 vCPUs (Intel Xeon)"}, {"method": "r²SCAN+rVV10", "program": "our DFT code", "values": {"formation energy": -2.504, "cohesive energy": 6.07}, "volume_above_measured_percent": -0.4, "magnetic_order": "none", "vCPU_hours": 0.57, "longest_run": "Our DFT code, r²SCAN+rVV10 single point (14 atoms, 5×5×5 k-mesh, spin-polarised, light settings): 31 s on 4 vCPUs (Intel Xeon)"}, {"method": "SCAN", "program": "VASP 6.6.1", "values": {"formation energy": -2.473}, "volume_above_measured_percent": 0.5, "magnetic_order": "none"}], "hybrid functionals": [{"method": "B3LYP", "program": "our DFT code", "values": {"formation energy": -2.385}, "volume_above_measured_percent": 5.0, "magnetic_order": "none", "vCPU_hours": 3.1, "longest_run": "Our DFT code, B3LYP relaxation (14 atoms, 32 k-points, 5 steps): 2.2 min on 16 vCPUs (AMD EPYC)"}, {"method": "HSE06", "program": "our DFT code", "values": {"formation energy": -2.371}, "volume_above_measured_percent": -0.5, "magnetic_order": "none", "vCPU_hours": 2.9, "longest_run": "Our DFT code, r²SCAN+U single point (28 atoms, 64 k-points, spin-polarised, light settings): 1.8 min on 16 vCPUs (AMD EPYC)"}, {"method": "HSE06+D3", "program": "our DFT code", "values": {"formation energy": -2.52}, "volume_above_measured_percent": -5.5, "magnetic_order": "none", "vCPU_hours": 2.4, "longest_run": "Our DFT code, HSE06+D3 relaxation (14 atoms, 32 k-points, 5 steps): 2.4 min on 16 vCPUs (AMD EPYC)"}, {"method": "HSEsol", "program": "our DFT code", "values": {"formation energy": -2.429}, "volume_above_measured_percent": -3.4, "magnetic_order": "none", "vCPU_hours": 3.0, "longest_run": "Our DFT code, HSEsol relaxation (14 atoms, 32 k-points, 5 steps): 1.9 min on 16 vCPUs (AMD EPYC)"}, {"method": "PBE0", "program": "our DFT code", "values": {"formation energy": -2.391}, "volume_above_measured_percent": -0.5, "magnetic_order": "none", "vCPU_hours": 4.3, "longest_run": "Our DFT code, PBE0 relaxation (14 atoms, 32 k-points, 4 steps): 6.9 min on 16 vCPUs (AMD EPYC)"}, {"method": "r²SCAN0", "program": "our DFT code", "values": {"formation energy": -2.574}, "volume_above_measured_percent": 0.3, "magnetic_order": "none", "vCPU_hours": 3.0, "longest_run": "Our DFT code, r²SCAN0 relaxation (14 atoms, 32 k-points, 4 steps): 2.0 min on 16 vCPUs (AMD EPYC)"}, {"method": "r²SCANh", "program": "our DFT code", "values": {"formation energy": -2.512}, "volume_above_measured_percent": 0.7, "magnetic_order": "none", "vCPU_hours": 2.9, "longest_run": "Our DFT code, r²SCAN+U single point (28 atoms, 64 k-points, spin-polarised, light settings): 1.8 min on 16 vCPUs (AMD EPYC)"}]}, "without_a_value": [{"methods": ["AM05 in VASP"], "why": "It ran, and gave no value of this that we count. Its report says: Elemental S couldn't be calculated in AM05, so there is no formation energy."}, {"methods": ["OFR2 in VASP"], "why": "Our set-up doesn't run it."}]}